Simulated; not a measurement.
{"formula": "CsPb2CrBr8", "space_group": "P-1", "property": "orbital make-up of the electronic states", "method": {"name": "r²SCAN+U+rVV10 (U = 1 eV on Cr), with Löwdin's projections of the states", "program": "our DFT code", "known_error": "In our tests on eleven compounds of Cr to Ni, VASP's U, which acts on other orbitals than our DFT code's, gave the d states 1 to 9 points more of the valence edge, in one made the lowest empty state another band's, and moved the d states' centre up by up to 0.4 eV and the anion's p down by up to 0.6 in the five where those were compared, while another choice of orbitals often changes a share by 10 to 60% of itself."}, "notes": ["Our DFT code projects the states on free atoms' orbitals, made orthogonal by Löwdin's method, and our own script averages over energy, so counts and shares are approximate.", "A shell's centre is the mean energy of the middle 80% of its filled states, over all its element's atoms, and its marks are the means around their 10% and 90% points. Its count includes its share of the bonds, so a formally empty shell has one too.", "Energies are from the valence-band top, and states are counted down to −17 eV. A shell may have gaps between its marks, so its centre is a mean and needn't be a level. Weight in a distant band can pull a mark far out, and the centre too.", "The U lowers the filled states of the shell that it acts on and raises the empty ones, so these figures depend on its size.", "The shares of the highest filled and the lowest empty state are means over any states that are degenerate with them. Those within 0.3 eV can differ, since a flatter band nearby can outweigh that state.", "The rest of the states lies in shells that aren't named, such as most elements' outer s, or in no orbital, as between the atoms. Most metals' empty p shells aren't projected on, so their neighbours' counts and shares take in part of that weight.", "The empty d shell of Cs isn't projected on, so the other atoms' shares take in part of that weight.", "These states are calculated without spin–orbit coupling, which would split Br 4p, Cs 5p and Pb 6p.", "The remaining notes are on the crystal's structure and ground state.", "In our tests on five chlorides and bromides, the gap in r²SCAN with a U was up to 1.5 eV too narrow.", "r²SCAN+U+rVV10 can choose the wrong magnetic order, or give one to a crystal that really has none."], "values": {"filled_shells": {"Cs 5p": {"electrons_per_atom": 6.0, "centre_eV": -6.8, "lower_mark_eV": -6.9, "upper_mark_eV": -6.7}, "Pb 6s": {"electrons_per_atom": 2.0, "centre_eV": -6.43, "lower_mark_eV": -7.5, "upper_mark_eV": -0.8}, "Pb 6p": {"electrons_per_atom": 1.4, "centre_eV": null, "lower_mark_eV": null, "upper_mark_eV": -1.2}, "Cr 3d": {"electrons_per_atom": 4.5, "centre_eV": -2.22, "lower_mark_eV": -4.0, "upper_mark_eV": -0.8}, "Br 4p": {"electrons_per_atom": 5.4, "centre_eV": -1.66, "lower_mark_eV": -3.3, "upper_mark_eV": -0.5}}, "shares_within_0.3_eV_of_the_valence_band_top_percent": {"Br 4p": 83, "Pb 6s": 12, "Cr 3d": 3, "Pb 6p": 1, "the rest": 1}, "shares_within_0.3_eV_of_the_conduction_band_bottom_percent": {"Cr 3d": 56, "Br 4p": 39, "Pb 6p": 1, "the rest": 5}, "shares_of_the_highest_filled_state_percent": {"Br 4p": 84, "Pb 6s": 13, "Cr 3d": 1, "Pb 6p": 1, "the rest": 1}, "shares_of_the_lowest_empty_state_percent": {"Cr 3d": 58, "Br 4p": 37, "the rest": 5}}, "structure": {"cell": {"a": 7.05, "b": 7.022, "c": 8.413, "alpha": 71.96, "beta": 91.63, "gamma": 91.91}, "sites": [["Cs", "1a", 0, 0, 0], ["Pb", "2i", 0.4589, 0.4838, 0.2641], ["Cr", "1g", 0, 0.5, 0.5], ["Br", "2i", 0.0306, 0.4443, 0.2186], ["Br", "2i", 0.2524, 0.7734, 0.4222], ["Br", "2i", 0.2458, 0.2401, 0.6167], ["Br", "2i", 0.4811, 0.7849, 0.9377]], "relaxed_in": "r²SCAN+U+rVV10 (U = 1 eV on Cr)", "starting_structure": "a calculated one from the Alexandria database"}, "ground_state": {"method": "r²SCAN+U+rVV10", "program": "our DFT code", "energy_above_hull_meV_per_atom": 22, "magnetic_order": "antiferromagnetic"}, "notes_on_the_results": {"notes": ["Part of Pb 6p lies far down, among the s bands, which pull its lower mark down to −13.9 eV, and can pull its centre too, which comes out at −3.63 eV, so neither is given as a value.", "The highest energy at which Cs 5p holds most of the states is −6.68 eV, and the next band begins 2.55 eV above that."]}, "run_times": {"this_property": ["Our DFT code, r²SCAN+U+rVV10 single point with density of states (24 atoms, 36 k-points, 252-point k-mesh for the density of states, spin-polarised): 2.3 min on 16 vCPUs (Intel Xeon)."]}}